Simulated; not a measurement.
{"formula": "MgCdSeS", "space_group": "P3m1", "property": "phonon spectrum", "method": {"name": "harmonic phonons by finite displacements in r²SCAN+rVV10", "program": "The DFT code for the forces and phonopy 4.13 for the interpolation, with our own scripts for the force constants and sums", "known_error": "In our tests of r²SCAN on insulators without moments, the highest optical frequency at Γ, without any longitudinal shift, was typically 1.3% from the measured one (91 crystals) and the entropy at 298 K 1.2% (62), with nine in ten within about 6 and 4%, but one soft polar mode was 30% too low."}, "notes": ["The force constants are from frozen waves at 8 distinct wavevectors, on a superlattice that is at least 13 Å across.", "The LO–TO splitting is from Born charges and ε∞ found by perturbation theory with r²SCAN.", "The optical frequencies at Γ are without the shift of the longitudinal modes.", "The sums over the modes are given whether or not the crystal survives to each temperature, and leave out anharmonicity and thermal expansion.", "An instability between the calculated wavevectors could be missed, as could a weak one to a uniform strain.", "The Debye temperature is that of a Debye spectrum with the same mean frequency, and can lie far from the usual one, which rests on the sound waves.", "The dispersion's lines are in the reciprocal axes of the conventional cell, and run from Γ up to the wave that doubles the primitive cell. A point with * is interpolated, which is least sure for the lowest branches, and can make a real mode imaginary. At ζ = 0 the longitudinal modes have their shift for that direction.", "The remaining notes are on the crystal's structure and ground state.", "The gap in r²SCAN+rVV10 is typically 20 to 30% too narrow, by our tests."], "values": {"has_imaginary_modes": false, "highest_frequency_cm-1": 357, "optical_frequencies_at_gamma_cm-1": [56, 56, 161, 179, 179, 263, 275, 315, 315], "highest_longitudinal_frequency_at_gamma_cm-1": 357, "frequencies_at_zone_boundary_cm-1": {"A": [30, 30, 58, 58, 90, 137, 179, 179, 266, 314, 314, 342], "M": [32, 62, 86, 105, 159, 191, 194, 231, 257, 287, 307, 308], "L": [38, 49, 61, 110, 165, 190, 198, 245, 253, 285, 306, 315]}, "dispersion_cm-1": {"(ζ, 0, 0)": {"ζ = 0": [0, 0, 0, 56, 57, 161, 179, 196, 263, 275, 315, 357], "ζ = 1/8*": [19, 22, 45, 65, 92, 160, 181, 198, 262, 273, 313, 356], "ζ = 1/4": [30, 42, 71, 86, 141, 169, 185, 200, 259, 270, 310, 350], "ζ = 3/8*": [33, 57, 82, 101, 155, 189, 195, 212, 257, 274, 308, 331], "ζ = 1/2": [32, 62, 86, 105, 159, 191, 194, 231, 257, 287, 307, 308]}, "(ζ, ζ, 0)": {"ζ = 0": [0, 0, 0, 56, 57, 161, 179, 196, 263, 275, 315, 357], "ζ = 1/6*": [43, 47, 72, 106, 144, 174, 189, 199, 258, 270, 312, 343], "ζ = 1/4": [53, 61, 82, 141, 155, 187, 201, 215, 254, 274, 309, 317], "ζ = 1/3*": [57, 65, 85, 158, 158, 184, 205, 229, 251, 281, 293, 313], "ζ = 1/2": [32, 62, 86, 105, 159, 191, 194, 231, 257, 287, 307, 308]}, "(0, 0, ζ)": {"ζ = 0": [0, 0, 0, 56, 56, 166, 179, 179, 264, 315, 315, 343], "ζ = 1/8*": [11, 11, 29, 57, 57, 164, 179, 179, 264, 314, 314, 342], "ζ = 1/4*": [21, 21, 56, 57, 57, 155, 179, 179, 265, 314, 314, 342], "ζ = 3/8*": [27, 27, 57, 57, 79, 144, 179, 179, 266, 314, 314, 342], "ζ = 1/2": [30, 30, 58, 58, 90, 137, 179, 179, 266, 314, 314, 342]}}, "density_of_states": {"bin_width_cm-1": 20, "percent_of_modes": [0, 5, 12, 8, 3, 3, 3, 7, 3, 15, 4, 3, 8, 4, 5, 12, 3, 3]}, "mean_frequency_cm-1": 182, "mean_frequency_by_element_cm-1": {"Mg": 241, "Cd": 104, "Se": 151, "S": 230}, "debye_temperature_of_the_mean_frequency_K": 348, "widest_gap_cm-1": 0, "zero_point_energy_meV_per_atom": 33.8, "vibrational_free_energy_meV_per_atom": {"50 K": 33, "100 K": 28, "200 K": 8, "298 K": -23, "600 K": -159, "1000 K": -399}, "vibrational_entropy_J_per_K_mol_atoms": {"50 K": 5.3, "100 K": 12.9, "200 K": 25.5, "298 K": 34.3, "600 K": 51.0, "1000 K": 63.6}, "isochoric_heat_capacity_J_per_K_mol_atoms": {"50 K": 7.6, "100 K": 14.7, "200 K": 21.1, "298 K": 23.1, "600 K": 24.4, "1000 K": 24.8}, "isochoric_specific_heat_at_298_K_J_per_g_K": 0.372, "mean_on_site_force_constant_N_per_m": {"Mg": 94, "Cd": 103, "Se": 128, "S": 114}, "rms_displacement_along_one_axis_at_298_K_Å": {"Mg": 0.123, "Cd": 0.141, "Se": 0.126, "S": 0.114}, "rms_displacement_along_one_axis_at_0_K_Å": {"Mg": 0.061, "Cd": 0.047, "Se": 0.046, "S": 0.055}, "rms_displacement_by_axis_at_298_K_Å": {"Mg": {"c": 0.129, "perpendicular to c": 0.119}, "Cd": {"c": 0.135, "perpendicular to c": 0.143}, "Se": {"c": 0.119, "perpendicular to c": 0.129}, "S": {"c": 0.118, "perpendicular to c": 0.111}}}, "structure": {"cell": {"a": 4.158, "c": 6.79}, "sites": [["Mg", "1a", 0, 0, 0], ["Cd", "1b", "1/3", "2/3", 0.4708], ["Se", "1a", 0, 0, 0.6208], ["S", "1b", "1/3", "2/3", 0.0972]], "relaxed_in": "r²SCAN+rVV10", "starting_structure": "a calculated one from the Open Quantum Materials Database"}, "ground_state": {"method": "r²SCAN+rVV10", "program": "dft", "energy_above_hull_meV_per_atom": 64, "magnetic_order": "none"}, "notes_on_the_results": {"notes": ["The zone's boundary is listed only where a wave doubles the cell. The softest mode there has 62% of its kinetic energy on Cd and 38% on Se, and moves the atoms mostly perpendicular to c.", "The spectrum has no gap wider than 6 cm⁻¹."]}, "run_times": {"this_property": ["r²SCAN+rVV10 single point, 9 runs (4 atoms, 288 k-points): 15 to 30 s each on 4 vCPUs (AMD EPYC), summing to 3.5 min.", "r²SCAN+rVV10 single point, 48 runs: from 10 s (8 atoms, 144 k-points) to 30 s (16 atoms, 72 k-points) on 16 vCPUs (AMD EPYC), summing to 14 min.", "r²SCAN DFPT permittivity and Born charges with their ground state (4 atoms, 196 k-points, further k-points of its own for the field's response): 44 s on 4 vCPUs (Intel Xeon 6975P-C).", "phonopy, phonon spectrum and thermal properties from given force constants (4 atoms): 2 s on 4 vCPUs (AMD EPYC).", "phonopy, phonon density of states from given force constants (4 atoms): 2 s on 4 vCPUs (AMD EPYC).", "phonopy, phonon dispersion from given force constants (4 atoms): 2 s on 4 vCPUs (AMD EPYC).", "Together these used 4.0 vCPU-hours."]}}